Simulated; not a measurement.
{"title": "A matched pair for the selective deposition of Mo: Mo(CO)₆, with Si(nBu)(OH)₃ as the inhibitor, on TiN(100) and on SiO₂", "precursor": "Mo(CO)₆ [hexacarbonylmolybdenum]", "inhibitor": "Si(nBu)(OH)₃ [butyltrihydroxysilane]", "co-reactant": "H₂ [hydrogen]", "series": ["Selective deposition: each precursor, after Si(nBu)(OH)₃ [butyltrihydroxysilane], on two surfaces. The first is bare TiN(100), and the second is amorphous SiO₂ with 4.1 OH per nm²", "Selective deposition: Mo(CO)₆ [hexacarbonylmolybdenum], after each inhibitor, on two surfaces. The first is bare TiN(100), and the second is amorphous SiO₂ with 4.1 OH per nm²"], "method": "Plane-wave PAW DFT, on periodic slabs. Learned potentials quenched any glass and proposed the poses and paths, and r²SCAN+rVV10 refined the lowest, so it gives the structures, bond lengths and charges. The other functionals' energies are single points on those structures, with hybrids only where the slab has a gap. A lower pose or path may exist, and only a few sorts of first reaction were searched. On a layer those were up to three sorts at what is left of the surface, and one attack on the inhibitor.", "known_errors": "Such calculations failed our test of whether they predict a measured selectivity. A kinetic rule, which we fixed beforehand, turned their energies into a call of growth on one surface, on the other, or with no selectivity. It was right for 22 of 50 published cases (44%), where always saying “no selectivity” is right for 25. Of the 25 selective cases it got 6 and had 3 backwards, and it called 9 of the other 25 selective. Where all the functionals agreed it was right for 19 of 38. On 24 further cases it got 11, as does that same guess. This tests the slabs, the energies and that rule together, and says nothing of any one energy's accuracy. The simpler comparisons of rates that are given here weren't tested themselves, and neither they nor the methods' agreement should be read as a forecast of whether or where a film grows. Each surface is one small, ideal patch, which is taken to stay as it is. A rate is that of the most reactive site that was found, however scarce, so a face with few such sites can seem as reactive as one with many. Steps, grain boundaries, dirt, later reactions, the precursor's decomposition in the gas and the growth of nuclei are left out, so a ratio of first steps' rates isn't a film's selectivity. This method's transition states missed our check against measurements: r²SCAN+rVV10 put 18 of 19, mostly of small molecules on silicon and metals, lower against the gas than experiments do, and was off by 0.38 eV on average (76% of their mean size, or 3.7 decades in a rate at 250 °C), and rev-vdW-DF2 by 0.30 eV (59%). A second check judged r²SCAN+rVV10's mean errors by pass marks that we fixed beforehand. Its measurements are mostly of small molecules, and its desorptions mostly of weakly bound ones, near 200 K. The 55 free-energy barriers to desorption from metals were 22% off, mostly too high, which passes, but is no better than guessing one value for all (rev-vdW-DF2 was 30% off, mostly too low, and misses). Without Au and Ag r²SCAN+rVV10's error is 32%, which would miss. The 31 on bare oxides and graphite were 18% off, which passes (rev-vdW-DF2 was 29% off, and misses). The 20 prefactors of desorption were 1.5 decades off, mostly too high, which only just passes, but is no better than guessing one value for all. The 16 free-energy barriers to a first reaction on metals were 26% off, mostly too low, which misses (rev-vdW-DF2 was 26% off, mostly too low, and misses). The 14 free-energy barriers to a layer's decomposition on metals were 51% off, mostly too high, which misses, and is no better than guessing one value for all (rev-vdW-DF2 was 50% off, and misses). The worst was four times too high, in a perfect layer that left its fragments no free site, and 3 more layers gave no value. The 10 chances that a precursor reacts at a collision were 4.2 decades off, too high in 8, which misses, and is no better than guessing one value for all (rev-vdW-DF2 was 4.0 decades off, too high in 8, and misses). About half of those references are our estimates from the dose that saturates a face, whereas the calculation is for its best site. The 12 chances that H₂ or CH₄ reacts at a collision with a metal were 1.6 decades off, too high in 12, which passes (rev-vdW-DF2 was 1.0 decades off, too high in 10, and passes). The 43 full layers' densities were 27% off, which misses. On metals the outcome was right for 42 of 43 molecules that react on heating, and 18 of 27 that leave whole, which misses. Another 5 of its slowest cases hadn't ended. No rate was checked for a precursor of Mo, Ru or Hf, on a native oxide, or for any precursor on a layer. The SiO₂ slab isn't in its lowest form. The values here count from the slab as it was prepared, unless they say otherwise.", "definitions": "Energies are electronic ones, in eV, with no zero-point term. A binding energy, a top and a reaction energy count from the surface and the molecule apart, and are negative where they lie lower. A reaction's top is its highest saddle, or what stands in for one, and its products may lie higher still. Its barrier is that top above the whole molecule's bound state, as it's given. No barrier was searched between that state and the gas or a path's start, so the desorption barrier is taken as the binding's size. A reaction's values are those of the site where its path was followed, and its product may lie lower at another. A table of the fastest reaction's rates takes each method's own fastest at each temperature. But on a layer each reaction's way in from the gas was followed too, and gives the top where it's the harder step. A layer's loss counts from the intact layer, with any co-reactant apart. It's that of one of the better-held molecules, so a weaker one may go sooner, and the last ones later. A method that has no value for it is given r²SCAN+rVV10's in the fates. Those and the uptakes are a freshly dosed layer's, before any co-reactant. A star marks what is bound to the surface, and ·H a molecule or ligand that has taken up a hydrogen.", "rates": {"about": "Rates are by transition-state theory, from each named method's energies on r²SCAN+rVV10's structures, with a value for each temperature. The spread is the range of the methods' logarithms. rev-vdW-DF2 and optB88-vdW are close kin, so their agreement shows little. Gases are ideal, with their translation, rigid rotation, symmetry number and spin. Calculated vibrations are r²SCAN+rVV10's harmonic ones, of the whole molecule and of the surface's light atoms that it engages. A small imaginary one counts as real, and any under 50 cm⁻¹ is raised to that. Vibrations from the clean face are r²SCAN+rVV10's harmonic ones for the same sort of state without the inhibitor, so they leave out any entropy that crowding takes. Estimated vibrations come from a rule of ours, which turns a gas's rigid motions into soft vibrations and is fitted to calculated ones, so their prefactors are only typical ones. On 919 calculated states, most of them outside that fit, it misses the free energy's thermal part by 12% on average (about 13-fold in a rate at 280 °C), and by far more with bulky ligands, so it's shifted to match a like calculated state where there is one. For a bulky precursor that is bonded or reacting on an insulator's layer, that shift instead comes from fits of ours to how tightly its structure is held, made on about 4,000 calculated states. With each face left out in turn, they miss those states' thermal part by 5% on average (about threefold in a rate at 250 °C). They're less sure in the most crowded states, and at a top that is no saddle. On a conductor's layer the same fits are used, and are less sure, since they were made on insulators. They're corrected there by half of their mean miss on the clean face, for that precursor or else for others. Every site is taken to cover 0.2 nm², to match the calculated one, to ignore its neighbours and to trap each molecule that strikes it while it's empty. Desorption follows from that by detailed balance. “At once” marks a constant over kT/h, about 10¹³ s⁻¹, where this theory fails and no spread is given. A reaction's rate is how fast an unreacted site is converted for good, if that were its only reaction. A product can fall back until its by-product leaves, or until a further step uses it up, which is assumed to take a second. Only the time that a site spends unreacted is counted, so a rate can exceed that step's. A layer's group that leaves as a molecule counts as lost only once it's in the gas. An H atom that splits off an arriving molecule on a metal is assumed not to return. The rate includes the wait for a molecule, so it can't exceed the collisions, and methods that all reach that limit may still differ on the barrier. Tunnelling, other conformers and a weakly bound molecule's free gliding are left out, so the spread isn't the whole error. These are single steps on an ideal face, and not rates of growth.", "celsius": [150, 250, 350], "pressures_Pa": {"precursor": 10, "inhibitor": 100, "co-reactant": 100}}, "surfaces": {"TiN(100)": {"is": "bare TiN(100)", "work_function_eV": {"r²SCAN+rVV10": 2.79}}, "SiO₂": {"is": "amorphous SiO₂ with 4.1 OH per nm²", "note": "This is one patch of 1.5 nm² of one glass, whose sites differ from each other and from other patches'. It has strained small rings, and hollows about 5 Å deep.", "slab's_band_edges_from_the_vacuum_eV": {"r²SCAN+rVV10": {"highest_filled": -8.15, "lowest_empty": -1.93}, "HSE06-D3(BJ)": {"highest_filled": -9.09, "lowest_empty": -1.75}}}}, "precursor_on_the_clean_surfaces": {"TiN(100)": {"whole_molecule": {"held_by": "2 bonds between its C and the face's Ti and 4 bonds between its O and the face's Ti", "shortest_distances_Å": {"its C to the face's Ti": 2.12, "its O to the face's Ti": 2.11}, "its_most_stretched_bond": "Mo–C, by 9%", "bader_charge_of_the_bound_molecule_e": -1.31, "binding_energy_eV": {"r²SCAN+rVV10": -1.66, "rev-vdW-DF2": -1.1, "optB88-vdW": -1.33, "spread": "0.56 eV (34%)"}, "vibrations": "calculated", "desorption": {"log10_prefactor_per_second_at_250_C": 19.5, "log10_rate_constant_per_second": {"r²SCAN+rVV10": [0.3, 4.0, 6.5], "rev-vdW-DF2": [7.0, 9.4, 11.0], "optB88-vdW": [4.2, 7.2, 9.1], "spread": [6.7, 5.4, 4.5]}}}, "fastest_reaction_by_r²SCAN+rVV10_at_250_C": {"equation": "Mo(CO)₆ → Mo(CO)₅* + CO* (one of its paths)", "doubts": ["Some of these results are doubtful; see the notes after them."], "sort": "scission of its Mo–CO bond", "lengths_at_its_top_Å": {"Mo–C, parting": 2.5}, "bader_charge_of_the_gas's_atoms_at_its_end_e": -1.59, "reaction_energy_eV": {"r²SCAN+rVV10": -2.49, "rev-vdW-DF2": -1.81, "optB88-vdW": -2.11, "spread": "0.68 eV (27%)"}, "vibrations": "calculated", "log10_prefactor_per_second_at_250_C": 13.7, "notes_on_the_results": {"doubts": ["Its saddle is DFT's version of a proposed path's top, and wasn't joined to the reactants and the product, so a higher one may lie on the way.", "Its reaction energy is that of a lower form of the product, to which no way was calculated."]}}, "other_reactions": [{"equation": "Mo(CO)₆ → MoC₆O₆*, with new covalent bonds", "no_result": "DFT followed it, but its top, its product or its rate was unsound, so its values are left out. As calculated it wasn't clearly faster than those that are given, though it might be."}, {"equation": "Mo(CO)₆ → Mo(CO)₅* + CO* (one of its paths)", "doubts": ["Some of these results are doubtful; see the notes after them."], "r²SCAN+rVV10": {"reaction_energy_eV": -2.49}, "notes_on_the_results": {"doubts": ["Its saddle is very loose, or another motion's.", "Its reaction energy is that of a lower form of the product, to which no way was calculated."]}}]}, "SiO₂": {"whole_molecule": {"held_by": "2 hydrogen bonds between its O and the face's H", "shortest_distances_Å": {"its O to the face's H": 1.9}, "bader_charge_of_the_bound_molecule_e": 0.0, "binding_energy_eV": {"r²SCAN+rVV10": -0.76, "rev-vdW-DF2": -0.64, "optB88-vdW": -0.95, "HSE06-D3(BJ)": -0.89, "ωB97M-V": -0.78, "spread": "0.31 eV (41%)"}, "vibrations": "calculated", "desorption": {"log10_prefactor_per_second_at_250_C": 17.6, "log10_rate_constant_per_second": {"r²SCAN+rVV10": [9.9, 11.4, 12.3], "rev-vdW-DF2": [11.3, 12.5, "at once"], "optB88-vdW": [7.5, 9.5, 10.8], "HSE06-D3(BJ)": [8.3, 10.1, 11.3], "ωB97M-V": [9.6, 11.1, 12.2], "spread": [3.8, 3.0, null]}}}, "fastest_reaction_by_r²SCAN+rVV10_at_250_C": {"equation": "Mo(CO)₆ → Mo(CO)₅* + CO", "sort": "loss of its CO to the gas", "lengths_at_its_top_Å": {"Mo–C, parting": 3.02, "Mo–O, forming": 2.88}, "reaction_energy_with_the_by_product_in_the_gas_eV": {"r²SCAN+rVV10": 0.25, "rev-vdW-DF2": 0.41, "optB88-vdW": 0.06, "HSE06-D3(BJ)": 0.16, "ωB97M-V": 0.05, "spread": "0.36 eV (144%)"}, "desorption_barrier_of_the_by_product_eV": {"r²SCAN+rVV10": 0.11, "rev-vdW-DF2": 0.09, "optB88-vdW": 0.14, "HSE06-D3(BJ)": 0.12, "ωB97M-V": 0.11, "spread": "0.05 eV (45%)"}, "vibrations": "calculated", "log10_prefactor_per_second_at_250_C": 13.3}}}, "inhibitor_on_the_clean_surfaces": {"TiN(100)": {"whole_molecule": {"held_by": "1 bond between its Si and the face's N and 3 bonds between its O and the face's Ti", "shortest_distances_Å": {"its Si to the face's N": 1.77, "its O to the face's Ti": 2.15}, "its_most_stretched_bond": "Si–O, by 12%", "bader_charge_of_the_bound_molecule_e": 0.0, "binding_energy_eV": {"r²SCAN+rVV10": -2.17, "rev-vdW-DF2": -1.76, "optB88-vdW": -1.92, "spread": "0.41 eV (19%)"}, "vibrations": "calculated", "desorption": {"log10_prefactor_per_second_at_250_C": 21.5, "log10_rate_constant_per_second": {"r²SCAN+rVV10": [-3.1, 1.6, 4.8], "rev-vdW-DF2": [1.7, 5.5, 8.1], "optB88-vdW": [-0.1, 4.1, 6.9], "spread": [4.8, 3.9, 3.3]}}}, "fastest_reaction_by_r²SCAN+rVV10_at_250_C": {"equation": "Si(nBu)(OH)₃ → C₄H₁₁O₃Si* + H*, by O–H scission, with the H going to the face's N", "doubts": ["Some of these results are doubtful; see the notes after them."], "sort": "scission of its O–H bond at the face's N", "lengths_at_its_top_Å": {"O–H, parting": 1.16, "H–N, forming": 1.37}, "bader_charge_of_the_gas's_atoms_at_its_end_e": -0.38, "reaction_energy_eV": {"r²SCAN+rVV10": -2.06, "rev-vdW-DF2": -1.69, "optB88-vdW": -1.92, "spread": "0.37 eV (18%)"}, "vibrations": "calculated", "log10_prefactor_per_second_at_250_C": 14.3, "notes_on_the_results": {"doubts": ["By r²SCAN+rVV10 at 250 °C its H could return within a second, so its rate holds only if that H is carried off."]}}, "other_reactions": [{"equation": "Si(nBu)(OH)₃ → Si(nBu)(OH)₂* + OH*", "r²SCAN+rVV10": {"reaction_energy_eV": -1.64}, "notes_on_the_results": {"doubts": ["At 250 °C its product mostly falls back."]}}]}, "SiO₂": {"whole_molecule": {"held_by": "2 hydrogen bonds between its O and the face's H and 1 hydrogen bond between its H and the face's O", "shortest_distances_Å": {"its O to the face's H": 1.68, "its H to the face's O": 1.81}, "bader_charge_of_the_bound_molecule_e": 0.05, "binding_energy_eV": {"r²SCAN+rVV10": -1.39, "rev-vdW-DF2": -1.3, "optB88-vdW": -1.59, "HSE06-D3(BJ)": -1.47, "ωB97M-V": -1.37, "spread": "0.29 eV (21%)"}, "vibrations": "calculated", "desorption": {"log10_prefactor_per_second_at_250_C": 20.2, "log10_rate_constant_per_second": {"r²SCAN+rVV10": [4.9, 7.9, 9.8], "rev-vdW-DF2": [5.9, 8.6, 10.5], "optB88-vdW": [2.5, 5.9, 8.2], "HSE06-D3(BJ)": [3.9, 7.0, 9.1], "ωB97M-V": [5.1, 8.0, 10.0], "spread": [3.4, 2.7, 2.3]}}}, "fastest_reaction_by_r²SCAN+rVV10_at_250_C": {"equation": "Si(nBu)(OH)₃ → C₄H₁₁O₃Si* + H*, by O–H scission, opening one of the face's Si–O bonds", "doubts": ["Some of these results are doubtful; see the notes after them."], "sort": "scission of its O–H bond", "lengths_at_its_top_Å": {"O–H, parting": 1.17, "O–Si, parting": 1.9, "H–O, forming": 1.25, "O–Si, forming": 1.75}, "bader_charge_of_the_gas's_atoms_at_its_end_e": -0.15, "reaction_energy_eV": {"r²SCAN+rVV10": -1.78, "rev-vdW-DF2": -1.49, "optB88-vdW": -1.77, "HSE06-D3(BJ)": -1.81, "ωB97M-V": -1.77, "spread": "0.32 eV (18%)"}, "vibrations": "calculated", "log10_prefactor_per_second_at_250_C": 13.4, "notes_on_the_results": {"doubts": ["By r²SCAN+rVV10 at 250 °C its product mostly falls back, so its rate rests on the assumed further step, and would be higher if that is quicker.", "Its reaction energy is that of a lower form of the product, to which no way was calculated."]}}, "other_reactions": [{"equation": "O–H* + Si(nBu)(OH)₃ → O–Si(nBu)(OH)₂* + H₂O", "r²SCAN+rVV10": {"reaction_energy_with_the_by_product_in_the_gas_eV": -0.87, "the_same_with_the_product_settled_to_a_lower_form_which_the_rates_do_not_use_eV": -1.05}}, {"equation": "OH* + Si(nBu)(OH)₃ → C₄H₁₁O₃Si* + H₂O", "r²SCAN+rVV10": {"reaction_energy_with_the_by_product_in_the_gas_eV": -0.67}}]}}, "inhibitor_layers": {"TiN(100)": {"form": "a layer of SiC₄H₁₁O₃ from Si(nBu)(OH)₃, held by O–Ti bonds (Si(nBu)(OH)₃ → SiC₄H₁₁O₃* + ½ H₂)", "doubts": ["Some of these results are doubtful; see the notes after them."], "molecules_in_the_cell": 10, "molecules_per_nm2": 5.6, "height_Å": 8.9, "bonds_to_the_face": {"O–Ti": {"for_each_molecule": 2.0, "mean_Å": 2.04}}, "share_of_the_face_hidden_from_above": 1.0, "widest_opening_from_above_Å": 0.0, "widest_opening_with_one_missing_Å": 1.0, "energy_of_adding_the_first_eV": {"r²SCAN+rVV10": -2.64, "rev-vdW-DF2": -2.26, "optB88-vdW": -2.54, "spread": "0.38 eV (14%)"}, "loss_by_heat": {"equation": "2 SiC₄H₁₁O₃* → SiC₄H₁₂O₃* + C₄H₁₀ + SiO₃*", "doubts": ["Some of these results are doubtful; see the notes after them."], "reaction_energy_eV": {"r²SCAN+rVV10": 1.38, "rev-vdW-DF2": 1.27, "optB88-vdW": 1.21, "spread": "0.17 eV (12%)"}, "vibrations": "calculated and estimated", "log10_rate_of_crossing_its_top_per_molecule_per_second": {"r²SCAN+rVV10": [-7.1, -3.2, -0.5], "rev-vdW-DF2": [-5.9, -2.2, 0.3], "optB88-vdW": [-6.2, -2.5, 0.1], "spread": [1.2, 1.0, 0.8]}, "notes_on_the_results": {"doubts": ["By r²SCAN+rVV10 at 250 °C its product mostly falls back, so its rate of crossing is an upper limit on its decomposing by this path.", "Bonds other than its own changed too, and the energies include that.", "In 2 SiC₄H₁₁O₃* → SiC₄H₁₂O₃* + C₄H₁₀ + SiO₃* nothing was followed to the gas. Its products lie where the path ended, which may be far above their lowest places. So the molecule may decompose nearly as fast as it crosses that top."]}}, "loss_by_H₂": {"equation": "C₄H₁₁O₃Si* + H₂ → Si(nBu)(OH)₃ + H*", "doubts": ["Some of these results are doubtful; see the notes after them."], "reaction_energy_with_the_by_product_in_the_gas_eV": {"r²SCAN+rVV10": 3.18, "rev-vdW-DF2": 2.7, "optB88-vdW": 3.02, "spread": "0.48 eV (15%)"}, "vibrations": "calculated", "log10_rate_per_molecule_per_second": {"r²SCAN+rVV10": [-30.7, -24.0, -19.5], "rev-vdW-DF2": [-30.7, -24.0, -19.5], "optB88-vdW": [-31.1, -24.4, -19.8], "spread": [0.4, 0.4, 0.3]}, "notes_on_the_results": {"doubts": ["A stretch of its way has no located saddle, and a higher one may lie there."]}}, "notes_on_the_results": {"doubts": ["The program warned of the cell with 6 molecules (density in vacuum).", "The program warned of the cell with 7 molecules (density in vacuum).", "The program warned of the cell with 8 molecules (density in vacuum).", "The program warned of the cell with 9 molecules (density in vacuum).", "The program warned of the cell with 10 molecules (density in vacuum).", "The program warned of the layer with a hole (density in vacuum)."]}}, "SiO₂": {"form": "a layer of SiC₄H₁₁O₂ from Si(nBu)(OH)₃, held by Si–O bonds, in place of some of the face's H (Si(nBu)(OH)₃ + H* → SiC₄H₁₁O₂* + H₂O)", "molecules_in_the_cell": 4, "molecules_per_nm2": 2.8, "height_Å": 4.8, "bonds_to_the_face": {"Si–O": {"for_each_molecule": 1.0, "mean_Å": 1.65}}, "hydrogen_bonds": {"its O–H to the face's O": {"for_each_molecule": 0.5, "mean_Å": 2.04}}, "share_of_the_face_hidden_from_above": 0.89, "widest_opening_from_above_Å": 2.5, "widest_opening_with_one_missing_Å": 3.5, "face's_protons_left_in_the_cell": {"O–H": 2}, "energy_of_adding_the_first_eV": {"r²SCAN+rVV10": -1.05, "rev-vdW-DF2": -0.99, "optB88-vdW": -1.16, "HSE06-D3(BJ)": -1.14, "ωB97M-V": -1.03, "spread": "0.17 eV (16%)"}, "loss_by_heat": {"equation": "C₄H₁₁O₃Si* + H* → Si(nBu)(OH)₃", "doubts": ["Some of these results are doubtful; see the notes after them."], "note": "In r²SCAN+rVV10 its top is crossed far faster than this, and the rate is set by the escape of what leaves.", "reaction_energy_with_the_by_product_adsorbed_eV": {"r²SCAN+rVV10": 1.65, "rev-vdW-DF2": 1.41, "optB88-vdW": 1.43, "HSE06-D3(BJ)": 1.68, "ωB97M-V": 1.61, "spread": "0.27 eV (16%)"}, "reaction_energy_with_the_by_product_in_the_gas_eV": {"r²SCAN+rVV10": 3.05, "rev-vdW-DF2": 2.75, "optB88-vdW": 3.1, "HSE06-D3(BJ)": 3.12, "ωB97M-V": 3.02, "spread": "0.37 eV (12%)"}, "vibrations": "calculated", "log10_rate_per_molecule_per_second": {"r²SCAN+rVV10": [-14.2, -7.5, -3.0], "rev-vdW-DF2": [-10.7, -4.7, -0.6], "optB88-vdW": [-14.8, -8.0, -3.4], "HSE06-D3(BJ)": [-15.1, -8.2, -3.6], "ωB97M-V": [-13.8, -7.2, -2.7], "spread": [4.4, 3.5, 3.0]}, "notes_on_the_results": {"doubts": ["A stretch of its way has no located saddle, and a higher one may lie there.", "One of its bonds parts where no saddle was located, so its saddle is that of another stage."]}}, "loss_by_H₂": {"equation": "C₄H₁₁O₂Si* + H₂ → C₄H₁₂O₂Si + H*", "reaction_energy_with_the_by_product_in_the_gas_eV": {"r²SCAN+rVV10": 2.25, "rev-vdW-DF2": 2.11, "optB88-vdW": 2.45, "HSE06-D3(BJ)": 2.19, "ωB97M-V": 2.26, "spread": "0.34 eV (15%)"}, "vibrations": "calculated", "log10_rate_per_molecule_per_second": {"r²SCAN+rVV10": [-27.3, -21.4, -17.3], "rev-vdW-DF2": [-26.5, -20.7, -16.8], "optB88-vdW": [-27.1, -21.2, -17.2], "HSE06-D3(BJ)": [-27.1, -21.2, -17.2], "ωB97M-V": [-28.5, -22.3, -18.2], "spread": [2.0, 1.6, 1.4]}}}}, "precursor_on_a_full_layer": {"TiN(100)": {"not_searched": ["The clean face's reaction Mo(CO)₆ → MoC₆O₆*, with new covalent bonds wasn't searched here."], "whole_molecule": {"held_by": "no bond or hydrogen bond, going by distances", "shortest_distances_Å": {"its O to an inhibitor's H": 2.55}, "height_of_its_Mo_above_the_undisturbed_layer's_highest_heavy_atom_Å": 4.0, "bader_charge_of_the_bound_molecule_e": -0.02, "binding_energy_eV": {"r²SCAN+rVV10": -0.32, "rev-vdW-DF2": -0.26, "optB88-vdW": -0.43, "spread": "0.17 eV (53%)"}, "vibrations": "estimated", "desorption": {"log10_rate_constant_per_second": {"r²SCAN+rVV10": ["at once", "at once", "at once"], "rev-vdW-DF2": ["at once", "at once", "at once"], "optB88-vdW": [12.6, "at once", "at once"]}}}}, "SiO₂": {"whole_molecule": {"held_by": "no bond or hydrogen bond, going by distances", "shortest_distances_Å": {"its O to an inhibitor's H": 2.55}, "height_of_its_Mo_above_the_undisturbed_layer's_highest_heavy_atom_Å": 0.1, "bader_charge_of_the_bound_molecule_e": -0.03, "binding_energy_eV": {"r²SCAN+rVV10": -0.67, "rev-vdW-DF2": -0.58, "optB88-vdW": -0.91, "HSE06-D3(BJ)": -0.71, "ωB97M-V": -0.72, "spread": "0.33 eV (49%)"}, "vibrations": "estimated", "desorption": {"log10_prefactor_per_second_at_250_C": 16.4, "log10_rate_constant_per_second": {"r²SCAN+rVV10": [9.8, 11.1, 11.9], "rev-vdW-DF2": [10.8, 11.9, 12.6], "optB88-vdW": [6.8, 8.7, 9.9], "HSE06-D3(BJ)": [9.2, 10.6, 11.5], "ωB97M-V": [9.1, 10.5, 11.5], "spread": [4.0, 3.2, 2.7]}}}}}, "precursor_on_a_layer_with_one_molecule_missing": {"TiN(100)": {"not_searched": ["The clean face's reaction Mo(CO)₆ → MoC₆O₆*, with new covalent bonds wasn't searched here."], "whole_molecule": {"held_by": "no bond or hydrogen bond, going by distances", "shortest_distances_Å": {"its O to an inhibitor's H": 2.53}, "height_of_its_Mo_above_the_undisturbed_layer's_highest_heavy_atom_Å": 1.9, "bader_charge_of_the_bound_molecule_e": -0.03, "binding_energy_eV": {"r²SCAN+rVV10": -0.63, "rev-vdW-DF2": -0.51, "optB88-vdW": -0.8, "spread": "0.29 eV (46%)"}, "vibrations": "estimated", "desorption": {"log10_prefactor_per_second_at_250_C": 16.4, "log10_rate_constant_per_second": {"r²SCAN+rVV10": [10.3, 11.5, 12.2], "rev-vdW-DF2": [11.7, 12.6, "at once"], "optB88-vdW": [8.2, 9.8, 10.8], "spread": [3.5, 2.8, null]}}}}, "SiO₂": {"whole_molecule": {"held_by": "hydrogen bonding of its O to an inhibitor's H", "shortest_distances_Å": {"its O to an inhibitor's H": 2.1}, "height_of_its_Mo_above_the_undisturbed_layer's_highest_heavy_atom_Å": -1.0, "bader_charge_of_the_bound_molecule_e": -0.02, "binding_energy_eV": {"r²SCAN+rVV10": -0.79, "rev-vdW-DF2": -0.66, "optB88-vdW": -1.04, "HSE06-D3(BJ)": -0.84, "ωB97M-V": -0.87, "spread": "0.38 eV (48%)"}, "vibrations": "estimated", "desorption": {"log10_prefactor_per_second_at_250_C": 16.4, "log10_rate_constant_per_second": {"r²SCAN+rVV10": [8.3, 9.9, 10.9], "rev-vdW-DF2": [9.9, 11.2, 12.0], "optB88-vdW": [5.3, 7.4, 8.9], "HSE06-D3(BJ)": [7.7, 9.4, 10.5], "ωB97M-V": [7.4, 9.2, 10.3], "spread": [4.6, 3.8, 3.1]}}}, "fastest_reaction_by_r²SCAN+rVV10_at_250_C": {"equation": "[C₄H₁₁O₂Si]* + Mo(CO)₆ → [C₄H₁₁O₂Si]Mo(CO)₅* + CO, where the inhibitor's group is in square brackets", "doubts": ["Its by-product was started where a simple model of dispersion holds it well, so it may bind more strongly elsewhere on the surface."], "sort": "an attack at a lone pair of the inhibitor's O", "lengths_at_its_top_Å": {"Mo–C, parting": 2.83, "Mo–O, forming": 2.83}, "reaction_energy_with_the_by_product_in_the_gas_eV": {"r²SCAN+rVV10": 0.17, "rev-vdW-DF2": 0.3, "optB88-vdW": -0.01, "HSE06-D3(BJ)": 0.14, "ωB97M-V": 0.02, "spread": "0.31 eV (182%)"}, "desorption_barrier_of_the_by_product_eV": {"r²SCAN+rVV10": 0.17, "rev-vdW-DF2": 0.13, "optB88-vdW": 0.22, "HSE06-D3(BJ)": 0.15, "ωB97M-V": 0.17, "spread": "0.09 eV (53%)"}, "vibrations": "calculated and estimated", "log10_prefactor_per_second_at_250_C": 12.6}, "other_reactions": [{"equation": "Mo(CO)₆ → Mo(CO)₅* + CO", "doubts": ["Some of these results are doubtful; see the notes after them."], "r²SCAN+rVV10": {"reaction_energy_with_the_by_product_in_the_gas_eV": 0.5}, "notes_on_the_results": {"doubts": ["Its saddle wasn't followed down to the reactants and the products."]}}]}}, "comparison": {"about": "These are calculated steps on ideal slabs, and no forecast of whether or where a film grows, even where the methods agree. A rule that we built on such steps called 22 of 50 published cases of selective deposition rightly (44%), where always saying “no selectivity” gets 25. What follows comes from the same states as the rates above. The precursor's uptake is how often an empty site gains it for at least a second. Where the bound molecule stays that long, every collision is assumed to count, less any that a calculated saddle before that state turns back. Otherwise it's the collisions times the chance of its likeliest reaction that leaves its central atom there. It has a range where a product can fall back or carry that atom off, or where the whole molecule, if it ignored its neighbours, would fill most sites but leaves within a second, as the further step that uses that state up takes a second or no time. Where r²SCAN+rVV10 has a by-product leave within that second, its calculated exit is the further step, and gives no range. By our own criterion the inhibitor stays where a lone molecule takes the layer's form within 100 s at 100 Pa, and then can't return to the gas within a second. A form that loses an H to a metal, or an acidic one to a bare metallic nitride's N or a metal's adsorbed O (whose hop to the metal is assumed), stays instead unless it's over 0.2 eV uphill in free energy, with that H adsorbed or gone as H₂ at 0.1 Pa, and always where we lack the H's energy. The layer is then taken to be complete, unless heat removes one of its molecules, or takes one over the top of a scission on a metal (other than a β hydrogen's), within a second, which may only thin it, and the precursor then has no rate. Nor has it where a form that wouldn't last crosses such a top, or loses one of two fragments other than H, sooner than it returns to the gas. Otherwise, where no form stays the surface is taken to be clean, though a few molecules may still break there, and where only another form does, whose layer wasn't calculated, the precursor has no rate. A layer is full by our own cut-off on what a further molecule gains, and a missing molecule's site is as it was before the inhibitor came. Further bonds, cross-links and reactions of a molecule's leftover ligands are left out, and only a few sorts of loss were searched. A form that has given off a by-product is assumed not to return, though on a hydroxylated oxide it might, by taking a neighbouring OH's proton.", "the_inhibitor's_fate": {"TiN(100)": {"r²SCAN+rVV10": ["stays", "stays", "stays"], "rev-vdW-DF2": ["stays", "stays", "thins or decomposes"], "optB88-vdW": ["stays", "stays", "thins or decomposes"]}, "SiO₂": {"r²SCAN+rVV10": ["stays", "stays", "stays"], "rev-vdW-DF2": ["stays in another form", "reacts too slowly to stay", "reacts too slowly to stay"], "optB88-vdW": ["stays in another form", "stays", "stays"], "HSE06-D3(BJ)": ["stays in another form", "stays", "stays"], "ωB97M-V": ["stays in another form", "reacts too slowly to stay", "reacts too slowly to stay"]}}, "log10_of_the_precursor's_uptake_on_TiN(100)_over_that_on_SiO₂": {"without the inhibitor": {"r²SCAN+rVV10": [9.9, 8.8, 7.8], "rev-vdW-DF2": [11.5, "7.5 to 9.5", "3.9 to 7.8"], "optB88-vdW": [7.1, 6.4, "3.2 to 6.1"], "spread": [4.4, 3.1, 4.6]}}, "at_250_C": {"the inhibitor": "By r²SCAN+rVV10, on TiN(100) the inhibitor stays, and on SiO₂ it stays. On TiN(100) the layer's form lasts only if the H that it loses is carried off. On TiN(100) each of its molecules keeps a reactive group on its Si, whose further reactions are left out. On SiO₂ one more molecule would still lower the free energy, by about 0.3 eV, so a real layer may be denser, and may block better. On SiO₂ each of its molecules keeps a reactive group on its Si, whose further reactions are left out. By rev-vdW-DF2 and ωB97M-V, on SiO₂ it reacts too slowly to stay.", "without the inhibitor": "By r²SCAN+rVV10, on TiN(100) the precursor is taken up by reacting (Mo(CO)₆ → Mo(CO)₅* + CO* (one of its paths)), at about 10^4 s⁻¹. On TiN(100) part of that reaction's way has no calculated top, so the rate may be too high. On SiO₂ the precursor is taken up by reacting (Mo(CO)₆ → Mo(CO)₅* + CO), at about 10^-5 s⁻¹. Its calculated uptake is at least tenfold faster on TiN(100) by all 3 methods."}}, "run_times": {"about": "Measured hours of all the calculations that this pair draws on, most of which other records share. A card is a GPU.", "programs": ["dft", "dft", "PET-MAD-S 1.6.0", "dft-python", "simple-dftd3 1.7"], "r²SCAN+rVV10": {"core_hours": 3266.29}, "rev-vdW-DF2": {"core_hours": 197.37}, "optB88-vdW": {"core_hours": 273.81}, "HSE06-D3(BJ)": {"core_hours": 69.43, "card_hours": 0.03}, "ωB97M-V": {"core_hours": 353.1, "card_hours": 0.07}, "searches, and other runs": {"core_hours": 1498.7, "card_hours": 0.31}}}